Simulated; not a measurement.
{"material": "amorphous SiO₂/largely crystalline HfO₂ with an oxide layer of Tl", "family": "dipole layers between amorphous silica and largely crystalline hafnia", "design": {"dopant": "Tl", "codopant": null, "share": 50}, "added_cations_1e14_per_cm2": {"Tl": 7.26}, "method": "Learned potentials made this structure. NEP89 quenched the two films, and PET-MAD relaxed them, and then, with every mass set to 25 u, melted the middle of the stack at 5000 K, held it at 3200 K for 4.5 ps, cooled it to 1400 K in 9 ps and then to 100 K, and relaxed it. r²SCAN at 500 eV (PAW, Γ point, dipole correction) then relaxed it for up to 12 steps, towards 0.12 eV/Å. Atoms tagged 0 stayed where the potentials put them, and those tagged 2 moved as one body. The undoped stacks' and crystalline oxides' values were calculated beforehand in the DFT code, with the same PAW files. A threshold shift is the vacuum step of a blank, which is the same stack with a layer of HfO₂, less this stack's.", "check_against_measurements": "This method missed its check: for six elements, differences between mean shifts were 0.32 V off, where 0.25 was allowed and predicting no change gives 0.44. That supports a large change's direction, and not its size. The other quantities are unchecked. No measured shift was compared for Tl.", "limits": "There is no silicon channel, gate metal or fixed charge, and the layer was put at the interface by hand. The potentials have no explicit long-range electrostatics. PET-MAD's energies favour large dipoles more than r²SCAN's do, so it probably exaggerates differences between layers. The slab's free faces can set its gap. The melt's height is fixed by an assumed volume for each oxide, which the added thickness mostly repeats.", "note": "This is one small glass. Its step scatters from glass to glass by 0.6 to 1.2 V, depending on the layer, so only the mean of many is a prediction. A state's shares are as the DFT code divides it among the atoms, and another division would give other shares.", "zero_of_the_shifts": "The blank only adds HfO₂ to HfO₂, which should shift nothing, yet its vacuum step lies 0.26 ± 0.05 V from that of the stack with no layer, for an unknown cause. So the zero of these shifts is unsure by about that much, and those from the blank were mostly more negative than the measured ones.", "threshold_shift_of_all_cells_V": {"mean": -1.111, "standard_error": 0.082, "cells": 122, "mean_from_the_stack_with_no_layer": -0.859}, "r2SCAN": {"vacuum_step_hafnia_less_silica_eV": -0.645, "slab_gap_eV": 3.057, "highest_filled_state_shares": {"O": 0.63, "Si": 0.0, "Hf": 0.03, "Tl": 0.34}, "lowest_empty_state_shares": {"O": 0.22, "Si": 0.0, "Hf": 0.02, "Tl": 0.76}, "threshold_shift_V": -0.874, "largest_force_left_eV_per_angstrom": 0.098, "dopants": {"Tl": {"effective_coordination_number": 3.37, "oxygen_bond_angstrom": 2.591, "share_of_its_oxygens_on_Si": 0.54, "share_of_its_oxygens_on_Hf": 0.46}}, "Si_O_Si_bridges": 47, "oxygens_on_one_Si": 3, "O_O_bonds": 0}, "structure_from_the_learned_potentials": {"cell_angstrom": [10.5, 10.5, 29.0], "elements": "O Si O Si O O O Si O O Si Si O O Si Si O Si O Si O O O O O O Si O O Si Si O Si O O O O O O O O O Si O Si Si Si Si O O O O O O O O Si Si O O O O Si Si O O Si O O O O Si O O Hf O Hf O O O O O O O Hf Hf O Hf O O O O O O O O O O O Hf O Hf O O O Hf Hf O Hf O Hf O O O O Hf O O O O O Hf Hf Hf O Hf O Hf O O O O O Hf Hf O Hf Hf Hf O Hf O Hf O Tl O Tl Tl Tl O Tl Tl Tl O Tl O", "tags": "100110101110011100010110001110011100100000011001011110001000101100111110121121111111111222122111222222212111222122212121222111112221211222211122111111111111", "positions_angstrom": [[7.465, 10.495, 10.473], [8.084, 5.656, 6.52], [2.458, 1.23, 7.716], [7.519, 2.245, 13.284], [4.242, 6.469, 9.884], [4.621, 7.228, 5.425], [2.34, 2.793, 9.863], [8.967, 0.831, 7.104], [4.329, 1.693, 11.166], [6.088, 8.329, 10.417], [2.833, 2.254, 11.345], [7.81, 8.662, 6.722], [7.625, 8.585, 8.355], [8.2, 6.725, 10.544], [2.241, 4.849, 12.907], [6.788, 9.414, 9.465], [8.011, 5.58, 8.148], [2.859, 3.557, 5.687], [8.404, 7.239, 6.193], [7.05, 7.466, 11.394], [5.014, 1.647, 7.163], [7.805, 8.584, 12.36], [0.598, 4.867, 12.54], [6.356, 9.006, 6.09], [0.539, 3.223, 7.885], [4.599, 8.04, 7.888], [5.533, 2.766, 10.921], [9.372, 4.555, 10.508], [5.937, 6.438, 12.015], [5.016, 5.669, 5.839], [3.93, 6.607, 8.315], [9.474, 9.262, 10.574], [1.242, 7.37, 9.194], [2.806, 3.461, 12.375], [9.648, 1.973, 6.156], [4.716, 5.544, 7.417], [0.896, 0.494, 10.336], [10.43, 6.488, 8.872], [6.643, 5.344, 5.755], [5.637, 10.237, 8.678], [2.336, 6.854, 8.072], [2.965, 3.714, 7.299], [6.07, 1.26, 8.31], [4.936, 4.256, 10.823], [4.61, 5.758, 11.279], [10.417, 3.417, 6.366], [4.815, 8.59, 6.359], [8.476, 10.06, 11.782], [9.85, 0.458, 8.399], [7.858, 0.726, 12.815], [10.071, 10.461, 12.577], [2.113, 1.1, 12.296], [6.927, 2.095, 14.791], [3.967, 4.629, 5.092], [7.546, 1.38, 7.663], [0.984, 8.976, 8.964], [0.566, 0.97, 11.831], [3.644, 0.997, 6.574], [3.87, 9.921, 6.144], [9.304, 4.615, 6.135], [6.456, 2.804, 12.206], [1.226, 3.705, 5.384], [9.027, 5.816, 9.462], [9.869, 3.892, 11.933], [8.76, 9.914, 6.317], [3.258, 1.998, 5.328], [10.44, 10.012, 9.518], [1.687, 7.281, 10.713], [6.132, 2.352, 9.496], [8.734, 3.43, 13.057], [10.437, 2.224, 18.123], [2.073, 2.758, 8.251], [6.232, 2.411, 17.821], [3.253, 9.241, 22.086], [5.107, 4.119, 18.505], [1.177, 4.211, 16.668], [1.5, 8.126, 22.372], [1.456, 7.957, 20.295], [4.076, 0.637, 17.784], [1.534, 2.701, 20.275], [5.06, 2.813, 20.18], [4.664, 5.632, 19.701], [4.502, 4.921, 16.718], [1.771, 0.274, 19.456], [5.491, 1.333, 16.218], [3.195, 7.064, 19.721], [4.952, 0.231, 20.054], [10.251, 0.214, 23.474], [8.5, 4.311, 23.9], [4.998, 4.31, 23.908], [7.072, 10.372, 18.664], [8.502, 1.505, 23.849], [1.503, 9.565, 23.898], [5.067, 8.07, 20.225], [9.914, 4.835, 19.234], [2.453, 4.978, 14.483], [10.25, 9.241, 22.085], [8.499, 9.563, 23.9], [5.0, 6.754, 23.851], [3.252, 5.461, 23.476], [10.248, 1.464, 21.89], [3.253, 0.21, 23.477], [1.498, 6.755, 23.843], [9.977, 7.437, 17.926], [1.496, 1.506, 23.847], [10.405, 1.183, 19.79], [10.398, 6.689, 19.701], [9.691, 10.002, 19.204], [6.751, 0.212, 23.477], [3.253, 3.991, 22.086], [8.499, 2.875, 22.374], [8.493, 2.209, 20.204], [6.747, 3.992, 22.087], [3.252, 1.464, 21.894], [5.001, 9.562, 23.904], [1.068, 3.869, 18.635], [6.745, 6.715, 21.895], [6.642, 7.852, 18.099], [6.748, 9.243, 22.084], [8.75, 9.465, 16.291], [10.25, 6.713, 21.89], [8.499, 8.126, 22.374], [6.749, 5.46, 23.478], [3.025, 3.8, 16.053], [6.927, 4.977, 18.768], [8.512, 8.89, 18.138], [8.462, 7.572, 20.143], [5.172, 9.462, 18.421], [1.503, 4.313, 23.9], [3.252, 6.714, 21.893], [5.004, 1.505, 23.853], [3.161, 3.151, 18.196], [8.502, 6.752, 23.844], [3.336, 1.442, 19.594], [6.593, 6.671, 19.746], [10.252, 3.989, 22.085], [5.0, 8.124, 22.375], [1.502, 2.875, 22.373], [10.252, 5.461, 23.473], [3.335, 5.911, 12.28], [6.679, 1.478, 19.755], [3.905, 2.165, 15.419], [5.0, 2.874, 22.377], [6.749, 1.466, 21.893], [3.401, 9.298, 10.663], [1.822, 5.741, 19.103], [4.042, 7.235, 15.676], [8.494, 3.993, 17.203], [1.641, 9.668, 17.337], [3.572, 8.163, 18.067], [0.298, 7.719, 12.521], [7.097, 8.278, 15.134], [9.749, 1.028, 15.66], [0.032, 2.468, 11.615], [0.074, 6.342, 15.793], [5.633, 9.871, 16.29]]}, "structure_after_r2SCAN": {"cell_angstrom": [10.5, 10.5, 29.0], "elements": "O Si O Si O O O Si O O Si Si O O Si Si O Si O Si O O O O O O Si O O Si Si O Si O O O O O O O O O Si O Si Si Si Si O O O O O O O O Si Si O O O O Si Si O O Si O O O O Si O O Hf O Hf O O O O O O O Hf Hf O Hf O O O O O O O O O O O Hf O Hf O O O Hf Hf O Hf O Hf O O O O Hf O O O O O Hf Hf Hf O Hf O Hf O O O O O Hf Hf O Hf Hf Hf O Hf O Hf O Tl O Tl Tl Tl O Tl Tl Tl O Tl O", "tags": "100110101110011100010110001110011100100000011001011110001000101100111110121121111111111222122111222222212111222122212121222111112221211222211122111111111111", "positions_angstrom": [[7.457, 10.531, 10.48], [8.084, 5.656, 6.52], [2.458, 1.23, 7.716], [7.626, 2.396, 13.218], [4.288, 6.498, 9.868], [4.621, 7.228, 5.425], [2.374, 2.812, 9.858], [8.967, 0.831, 7.104], [4.357, 1.745, 11.217], [6.122, 8.336, 10.418], [2.859, 2.314, 11.37], [7.81, 8.662, 6.722], [7.625, 8.585, 8.355], [8.251, 6.752, 10.56], [2.261, 4.948, 12.848], [6.798, 9.434, 9.47], [8.011, 5.58, 8.148], [2.859, 3.557, 5.687], [8.404, 7.239, 6.193], [7.092, 7.498, 11.406], [5.014, 1.647, 7.163], [7.818, 8.638, 12.36], [0.65, 4.93, 12.354], [6.356, 9.006, 6.09], [0.539, 3.223, 7.885], [4.599, 8.04, 7.888], [5.557, 2.8, 10.904], [9.373, 4.535, 10.395], [6.0, 6.437, 11.997], [5.016, 5.669, 5.839], [3.93, 6.607, 8.315], [9.468, 9.311, 10.572], [1.241, 7.376, 9.196], [2.815, 3.521, 12.4], [9.648, 1.973, 6.156], [4.716, 5.544, 7.417], [0.947, 0.472, 10.329], [10.43, 6.488, 8.872], [6.643, 5.344, 5.755], [5.637, 10.237, 8.678], [2.336, 6.854, 8.072], [2.965, 3.714, 7.299], [6.07, 1.26, 8.31], [4.951, 4.281, 10.778], [4.672, 5.781, 11.255], [10.417, 3.417, 6.366], [4.815, 8.59, 6.359], [8.48, 10.119, 11.786], [9.85, 0.458, 8.399], [7.855, 0.812, 12.835], [10.06, 10.531, 12.55], [2.116, 1.155, 12.3], [7.146, 2.512, 14.753], [3.967, 4.629, 5.092], [7.546, 1.38, 7.663], [0.984, 8.976, 8.964], [0.585, 1.004, 11.798], [3.644, 0.997, 6.574], [3.87, 9.921, 6.144], [9.304, 4.615, 6.135], [6.547, 2.887, 12.131], [1.226, 3.705, 5.384], [9.028, 5.838, 9.444], [9.945, 3.933, 11.804], [8.76, 9.914, 6.317], [3.258, 1.998, 5.328], [10.455, 10.02, 9.519], [1.687, 7.294, 10.715], [6.118, 2.367, 9.472], [8.84, 3.527, 12.943], [10.854, 3.564, 18.137], [2.073, 2.758, 8.251], [6.562, 3.648, 17.841], [3.645, 10.573, 22.148], [5.495, 5.39, 18.469], [1.71, 5.866, 16.848], [1.893, 9.459, 22.433], [1.848, 9.297, 20.352], [4.4, 1.831, 17.928], [1.918, 4.035, 20.34], [5.446, 4.131, 20.207], [5.052, 6.914, 19.671], [4.867, 6.101, 16.65], [2.12, 1.6, 19.569], [5.799, 2.379, 16.354], [3.568, 8.325, 19.834], [5.346, 1.532, 20.17], [10.643, 1.546, 23.536], [8.892, 5.644, 23.962], [5.391, 5.643, 23.97], [7.381, 11.677, 18.641], [8.895, 2.838, 23.911], [1.895, 10.898, 23.96], [5.453, 9.339, 20.308], [10.256, 6.181, 19.22], [2.339, 5.253, 14.395], [10.642, 10.574, 22.147], [8.892, 10.896, 23.962], [5.392, 8.086, 23.912], [3.644, 6.793, 23.538], [10.64, 2.796, 21.951], [3.645, 1.543, 23.539], [1.89, 8.088, 23.905], [10.405, 8.791, 18.018], [1.889, 2.839, 23.908], [10.762, 2.546, 19.846], [10.785, 8.001, 19.799], [9.992, 11.383, 19.291], [7.143, 1.544, 23.538], [3.645, 5.324, 22.147], [8.891, 4.208, 22.436], [8.858, 3.538, 20.244], [7.139, 5.325, 22.149], [3.645, 2.797, 21.956], [5.393, 10.894, 23.965], [1.445, 5.222, 18.705], [7.138, 8.047, 21.956], [7.042, 9.111, 18.211], [7.14, 10.575, 22.146], [9.102, 10.76, 16.385], [10.642, 8.046, 21.952], [8.892, 9.459, 22.436], [7.141, 6.793, 23.54], [3.366, 4.95, 16.126], [7.305, 6.248, 18.774], [8.885, 10.198, 18.237], [8.847, 8.874, 20.208], [5.529, 10.672, 18.583], [1.896, 5.646, 23.962], [3.644, 8.047, 21.954], [5.396, 2.837, 23.914], [3.514, 4.382, 18.224], [8.894, 8.085, 23.906], [3.705, 2.745, 19.701], [6.979, 7.91, 19.812], [10.644, 5.322, 22.147], [5.393, 9.457, 22.437], [1.894, 4.208, 22.435], [10.644, 6.794, 23.535], [3.393, 5.958, 12.217], [7.043, 2.776, 19.796], [4.291, 3.29, 15.556], [5.392, 4.206, 22.439], [7.141, 2.799, 21.954], [3.405, 9.224, 10.848], [2.18, 6.981, 19.419], [4.338, 8.703, 15.811], [8.924, 5.363, 17.228], [2.057, 11.07, 17.441], [3.905, 9.399, 18.165], [0.166, 7.646, 12.517], [7.493, 9.497, 15.26], [10.112, 2.297, 15.729], [0.073, 2.494, 11.494], [0.744, 7.957, 15.954], [5.793, 10.882, 16.424]]}, "run_times": ["melt and quench of 2 cells with the learned potential PET-MAD, 64 runs (156 atoms): 1,839 to 5,260 s each on 4 vCPUs (AMD EPYC, Intel Xeon).", "r²SCAN relaxation, 122 runs (156 atoms): 89 to 1,435 s each on 16 vCPUs (AMD EPYC, Intel Xeon).", "HSE06 single point, 4 runs (156 atoms): 441 to 870 s each on 16 vCPUs (AMD EPYC, Intel Xeon)."]}